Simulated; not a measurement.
{"material": "amorphous Zr₅₀Pt₃₅P₁₅", "family": "amorphous metals", "design": {"base": "Zr", "second": "Pt", "second_percent": 35, "third": "P", "third_percent": 15, "fourth": null, "fourth_percent": 0}, "nominal_atomic_percent": {"P": 15.0, "Pt": 35.0, "Zr": 50.0}, "method": "One cell of this glass, which learned potentials quenched from the melt and DFT then relaxed. One cell's values scatter about the glass's. So fast a quench leaves more disorder than a real glass has, and the composition may really crystallise or unmix. VASP then calculated the cells in r²SCAN at one k-point, without spin. A cell counts as relaxed if no force is over 0.15 eV/Å. For the moduli, our DFT code relaxed the atoms of this cell further, to a tolerance of 0.01 eV/Å, in r²SCAN at one k-point, at VASP's volume and with spin treated as in VASP. No atom moved by more than 0.04 Å. Our DFT code then relaxed the atoms again under each of six strains, at ±1%. A cell gives no moduli if an atom then moves by over 0.15 Å. One k-point is coarse for a metal, so a finer mesh could move the moduli either way. The moduli are Voigt's averages, an upper bound. Neighbours are counted within the mean of their solid-angle shells (but within 0.4 Å of the sum of their covalent radii for a pair of B or P with B, Si, P or Ge), and their means are over the atoms. The mean bond length averages each kind of bond's median. The formation energy is from the elements' crystals and molecules, whose runs had their own cutoff and k-meshes, with no correction.", "check_against_measurements": {"summary": "Against measurements on amorphous metals, this method's mean error, and its root-mean-square error in a change, were: density 3% high and 9% (31 cases); Young's modulus 9% low and 17% (58 cases, and 2 with no value). Over amorphous materials of all sorts, they were 1% high and 2% for 50 bond lengths, and 1% high and 13% for 53 coordination numbers. No formation energy or thermal conductivity was compared. Magnetisations were compared almost only for alloys rich in Fe, Co and Ni. The spins start parallel, so a dilute alloy can keep a moment here and really be no ferromagnet, as Co₄₅Y₅₅ did, with 0.12 T. Moduli for which DFT relaxed the atoms under strain, as here, weren't compared with measurements. In those that were, a learned potential proposed how the atoms shift, which relaxes them less fully, and so gives stiffer values. So this record's method is probably further below measured moduli, on average, than that comparison shows.", "properties": {"density": {"bar": "missed, with an error in a change of 9%, against a bar of 5.5% and 80% for predicting no change", "least_change_taken_as_resolved": "10%"}, "Young's modulus": {"bar": "unchecked", "least_change_taken_as_resolved": "22%"}}}, "atoms_in_the_cell": {"P": 14, "Pt": 34, "Zr": 48}, "density_g_per_cm3": 10.505, "youngs_modulus_gpa": 94.365, "mean_coordination": 11.708, "mean_bond_length_angstrom": 2.971, "formation_energy_ev_per_atom": -1.034, "bulk_modulus_gpa": 146.423, "shear_modulus_gpa": 33.881, "failures": [], "structure_from_the_learned_potential": {"cubic_cell_side_angstrom": 12.201, "positions_angstrom": {"P": [[4.187, 3.061, 0.639], [8.612, 7.348, 0.77], [10.191, 6.445, 5.11], [4.804, 7.377, 3.076], [6.926, 1.747, 2.688], [0.813, 10.203, 3.197], [3.718, 8.056, 6.413], [2.276, 11.435, 10.408], [7.045, 9.66, 10.05], [2.859, 4.846, 5.282], [3.866, 2.896, 8.786], [7.793, 6.583, 9.191], [9.806, 9.911, 7.577], [5.153, 0.333, 6.759]], "Pt": [[3.239, 0.08, 1.073], [1.897, 3.083, 3.75], [1.354, 1.716, 10.366], [8.417, 10.304, 5.57], [4.342, 10.262, 7.183], [6.791, 0.29, 11.199], [11.33, 2.513, 5.453], [5.384, 5.081, 12.147], [7.006, 5.411, 7.248], [3.841, 6.915, 10.143], [2.618, 1.025, 5.404], [5.942, 8.952, 1.647], [11.566, 3.225, 2.66], [10.863, 6.022, 11.991], [8.085, 5.497, 4.626], [10.159, 6.058, 9.19], [6.103, 3.639, 3.934], [0.233, 0.328, 6.669], [11.506, 1.491, 0.261], [4.463, 11.419, 4.544], [9.485, 3.33, 0.834], [9.87, 0.343, 4.303], [11.221, 2.419, 8.471], [1.356, 8.279, 1.669], [12.111, 9.368, 10.364], [10.755, 10.544, 2.396], [7.56, 2.919, 6.35], [2.412, 9.17, 11.532], [10.41, 11.215, 11.754], [7.988, 10.76, 2.978], [8.368, 3.537, 9.055], [8.893, 11.554, 9.398], [0.386, 5.108, 8.378], [0.17, 9.941, 7.616]], "Zr": [[6.804, 2.646, 0.303], [1.995, 10.354, 5.607], [9.935, 4.453, 6.926], [6.966, 10.796, 7.72], [6.993, 0.499, 4.924], [3.427, 10.064, 2.497], [0.773, 11.237, 0.489], [8.442, 5.098, 11.343], [0.2, 5.002, 4.838], [2.763, 4.354, 10.94], [5.341, 6.08, 5.31], [6.462, 7.471, 11.376], [8.83, 8.274, 3.312], [5.672, 7.955, 8.276], [11.725, 7.391, 7.121], [1.652, 2.411, 1.023], [5.915, 9.211, 4.737], [0.836, 5.538, 1.537], [11.836, 7.809, 3.731], [0.523, 0.655, 3.647], [11.796, 3.774, 10.834], [2.908, 5.816, 7.73], [9.266, 0.658, 1.618], [10.062, 5.624, 2.419], [9.442, 0.964, 7.047], [11.109, 10.358, 5.213], [8.156, 10.035, 0.263], [9.332, 1.662, 10.621], [3.807, 4.69, 2.659], [4.179, 1.558, 3.101], [6.408, 1.66, 8.675], [4.769, 10.279, 11.066], [6.802, 5.898, 2.188], [4.125, 1.275, 10.99], [11.766, 11.957, 9.39], [9.525, 8.632, 9.834], [5.971, 11.771, 1.566], [3.609, 7.194, 0.731], [9.001, 2.961, 3.954], [2.937, 0.306, 8.132], [11.06, 8.5, 0.633], [4.593, 3.004, 6.221], [0.826, 6.837, 10.502], [5.702, 4.73, 9.45], [2.442, 9.063, 8.749], [8.465, 7.699, 6.674], [1.432, 2.936, 7.203], [2.496, 7.286, 4.229]]}}, "structure_relaxed_by_dft": {"cubic_cell_side_angstrom": 12.185, "positions_angstrom": {"P": [[4.117, 3.072, 0.643], [8.657, 7.281, 0.72], [10.227, 6.477, 5.158], [4.851, 7.343, 3.071], [6.882, 1.708, 2.744], [0.833, 10.204, 3.18], [3.705, 8.026, 6.451], [2.299, 11.451, 10.418], [7.008, 9.583, 10.051], [2.903, 4.871, 5.239], [3.849, 2.915, 8.676], [7.763, 6.515, 9.146], [9.838, 9.921, 7.614], [5.11, 0.302, 6.705]], "Pt": [[3.233, 0.11, 1.012], [1.912, 3.153, 3.743], [1.384, 1.713, 10.398], [8.393, 10.246, 5.64], [4.319, 10.225, 7.12], [6.805, 0.315, 11.243], [11.292, 2.541, 5.414], [5.331, 5.03, 12.113], [7.032, 5.3, 7.215], [3.811, 6.937, 10.185], [2.6, 1.046, 5.369], [5.968, 8.918, 1.639], [11.546, 3.264, 2.667], [10.778, 6.026, 11.962], [8.101, 5.555, 4.591], [10.147, 5.934, 9.167], [6.112, 3.66, 3.908], [0.215, 0.404, 6.671], [11.467, 1.545, 0.263], [4.455, 11.437, 4.458], [9.407, 3.331, 0.825], [9.883, 0.344, 4.307], [11.209, 2.444, 8.494], [1.328, 8.255, 1.61], [12.009, 9.319, 10.311], [10.766, 10.548, 2.333], [7.564, 2.835, 6.309], [2.395, 9.223, 11.519], [10.385, 11.219, 11.743], [8.002, 10.718, 3.021], [8.407, 3.456, 9.016], [8.914, 11.435, 9.403], [0.468, 5.115, 8.411], [0.218, 9.955, 7.559]], "Zr": [[6.753, 2.65, 0.402], [1.999, 10.415, 5.566], [9.896, 4.437, 6.871], [6.906, 10.793, 7.789], [7.015, 0.473, 4.94], [3.382, 10.052, 2.421], [0.739, 11.305, 0.457], [8.381, 5.037, 11.281], [0.225, 5.021, 4.897], [2.716, 4.304, 10.805], [5.39, 6.104, 5.294], [6.465, 7.424, 11.327], [8.784, 8.203, 3.288], [5.688, 7.942, 8.273], [11.709, 7.376, 7.245], [1.615, 2.462, 1.043], [5.942, 9.235, 4.711], [0.88, 5.603, 1.648], [11.833, 7.846, 3.756], [0.506, 0.679, 3.65], [11.701, 3.781, 10.84], [2.972, 5.764, 7.729], [9.223, 0.627, 1.65], [10.128, 5.62, 2.436], [9.477, 0.948, 7.061], [11.069, 10.345, 5.177], [8.15, 10.004, 0.263], [9.253, 1.593, 10.628], [3.884, 4.719, 2.634], [4.141, 1.592, 3.064], [6.356, 1.63, 8.645], [4.797, 10.28, 11.174], [6.846, 5.879, 2.131], [4.138, 1.314, 10.957], [11.788, 11.987, 9.366], [9.467, 8.501, 9.794], [5.962, 11.719, 1.681], [3.634, 7.188, 0.723], [8.968, 3.0, 3.894], [2.917, 0.3, 8.105], [11.007, 8.529, 0.616], [4.562, 3.021, 6.137], [0.848, 6.835, 10.606], [5.697, 4.683, 9.423], [2.42, 9.036, 8.758], [8.43, 7.682, 6.674], [1.405, 2.915, 7.198], [2.51, 7.303, 4.223]]}}, "run_times": ["tight r²SCAN relaxation in our DFT code, 6 runs (96 to 104 atoms): 47 to 149 s each on 16 vCPUs (AMD EPYC, Intel Xeon).", "r²SCAN relaxations in our DFT code at a strain of each sign, 21 runs (96 to 104 atoms): 82 to 312 s each on 16 vCPUs (AMD EPYC, Intel Xeon)."]}